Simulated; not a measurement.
{"formula": "KGeAs", "space_group": "P6_3mc", "property": "electric field gradients and quadrupole couplings", "method": {"name": "r²SCAN+rVV10", "program": "dft", "known_error": "In our tests on 74 crystals, 83 quadrupole couplings of various elements lay typically 10% from the measured ones, and within 25% four times in five, though small ones can be far off."}, "notes": ["The gradients are for atoms at rest. Vzz is the tensor's principal value of largest size. A coupling is the size of eQVzz/h, for the isotope's tabulated quadrupole moment Q (Stone, IAEA, INDC(NDS)-0833, 2021)."], "caution": "The crystal's structure or ground state is in some doubt; see the notes after the results.", "structure": {"cell": {"a": 3.873, "c": 12.36}, "sites": [["K", "2b", "1/3", "2/3", 0], ["Ge", "2a", 0, 0, 0.2078], ["As", "2b", "1/3", "2/3", 0.3046]], "relaxed_in": "r²SCAN+rVV10", "starting_structure": "a calculated one, made by putting other elements into a structure from the Materials Project or the Crystallography Open Database and relaxing it with the learned potential PET-OMat"}, "values": {"sites": {"K": {"Vzz_1e21_V_per_m2": -1.86, "asymmetry": 0.0, "isotope": "39K", "quadrupole_coupling_size_MHz": 2.71, "highest_NQR_line_MHz": 1.35}, "Ge": {"Vzz_1e21_V_per_m2": -10.2, "asymmetry": 0.0, "isotope": "73Ge", "quadrupole_coupling_size_MHz": 48.5, "highest_NQR_line_MHz": 8.08}, "As": {"Vzz_1e21_V_per_m2": -10.8, "asymmetry": 0.0, "Vzz_axis": "along c", "isotope": "75As", "quadrupole_coupling_size_MHz": 81.1, "highest_NQR_line_MHz": 40.5}}}, "ground_state": {"method": "r²SCAN+rVV10", "program": "dft", "energy_above_hull_meV_per_atom": 25, "magnetic_order": "none"}, "notes_on_the_results": {"notes": ["By Löwdin's projections, As's p orbital along the axis of Vzz holds 1.43 electrons, and the two across it 1.14 each on average. These counts move charge from anions to cations, so they compare only between sites with like neighbours, and to about 0.03 electron. In our tests such counts followed large changes of a gradient, but not always those of about 10%.", "The remaining notes are on the crystal's structure and ground state.", "At its size, the gap in r²SCAN+rVV10 is typically 20 to 40% too narrow, by our tests, and can be under half the real one."]}, "run_times": {"this_property": ["r²SCAN+rVV10 single point with electric field gradients (6 atoms, 300 k-points): 16 s on 4 vCPUs (Intel Xeon).", "r²SCAN+rVV10 single point (6 atoms, 300 k-points): 20 s on 4 vCPUs (Intel Xeon).", "Together these used 2.4 vCPU-minutes."]}}